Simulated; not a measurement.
{"formula": "Rb2PuO3", "space_group": "C2/m", "property": "magnetic ground state among collinear orders", "method": {"name": "r²SCAN", "program": "dft", "known_error": "On compounds of Ce, Yb and the actinides in our tests, it told rightly whether a magnet has a net moment or is an antiferromagnet in 29 of 41, and gave moments to 30 of 43 that have no magnetic order."}, "notes": ["The moments are spins alone, and a site's is that within a sphere whose radius is about 0.4 of its atom's shortest bond.", "A label such as O2 counts that element's sites, in the structure's order.", "The values with spin–orbit coupling rest on a further run, with no atom moved and the spins started along c. All the others leave it out. A small change in an actinide's spin doesn't show that the coupling matters little.", "A partly filled 5f shell has several states in r²SCAN, and a calculation can end in one that is up to 0.1 eV per atom above the lowest, with another gap and another ranking of the magnetic orders.", "The moments on plutonium are the spins alone, without the orbital moment, which opposes the spin and is usually as large or larger. The real moments on plutonium, and their order, may be quite different, or they may vanish.", "r²SCAN puts the filled 5f levels of plutonium too high and the empty ones too low, so the real gap may be much wider than r²SCAN's, as it was by 1.5 to 2 eV in our tests of three dioxides.", "With spin–orbit coupling a gap in r²SCAN is usually too narrow, so it needn't be nearer the real one than the gap without."], "caution": "Some of these results are doubtful; see the notes after them.", "values": {"magnetic_order": "ferromagnetic", "kind_of_order_is_decided_in_this_method": false, "net_moment_μB_per_formula_unit": 4.0, "magnetisation_T": 0.41, "site_moments_μB": {"Pu": 3.63, "O2": -0.06}, "with_spin_orbit": {"sizes_of_spin_moments_μB": {"Pu": 3.46}, "net_spin_moment_μB_per_formula_unit": 3.86}, "without_it_on_the_same_k_points": {"sizes_of_spin_moments_μB": {"Pu": 3.63}, "net_spin_moment_μB_per_formula_unit": 4.0}}, "structure": {"cell": {"a": 6.305, "b": 10.96, "c": 6.902, "beta": 108.28}, "sites": [["Rb", "2a", 0, 0, 0], ["Rb", "2d", 0, 0.5, 0.5], ["Rb", "4g", 0, 0.3452, 0], ["Pu", "4h", 0, 0.1672, 0.5], ["O", "4i", 0.1643, 0, 0.6824], ["O", "8j", 0.2376, 0.2001, 0.3141]], "relaxed_in": "r²SCAN", "starting_structure": "a calculated one from the Open Quantum Materials Database"}, "ground_state": {"method": "r²SCAN", "program": "dft", "energy_above_hull_meV_per_atom": 0}, "notes_on_the_results": {"notes": ["By their coarse meshes of k-points, the list's energies can be several meV off.", "The magnetic order is undecided, since the lowest states are too close to rank with confidence. One of them has opposed spins and no net moment, and the values are for another.", "This is the lowest state found from 13 collinear starts. The list's distances and energies, per Pu, are from rougher runs with fewer k-points, on the structure relaxed from parallel spins. With the full k-points, and relaxed only where that promised a gain, the best other state lies 0.1 meV per Pu higher. The list leaves out further states, from +7.8 up."]}}